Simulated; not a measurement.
{"formula": "LaCu3Se3", "space_group": "R-3", "property": "electric field gradients and quadrupole couplings", "method": {"name": "r²SCAN", "program": "dft", "known_error": "In our tests on 74 crystals, 83 quadrupole couplings of various elements lay typically 10% from the measured ones, and within 25% four times in five, though small ones can be far off."}, "notes": ["The gradients are for atoms at rest. Vzz is the tensor's principal value of largest size. A coupling is the size of eQVzz/h, for the isotope's tabulated quadrupole moment Q (Stone, IAEA, INDC(NDS)-0833, 2021).", "The remaining notes are on the crystal's structure and ground state.", "r²SCAN puts Cu's and Ag's filled d levels too high, so such a compound's gap is typically 0.6 to 1.1 eV too narrow, and can close."], "caution": "Some of these results are doubtful; see the notes after them.", "structure": {"cell": {"a": 7.06, "c": 20.625}, "sites": [["La", "6c", 0, 0, 0.1665], ["Cu", "18f", 0.0034, 0.3521, 0.6249], ["Se", "18f", 0.0011, 0.3233, 0.4123]], "relaxed_in": "r²SCAN", "starting_structure": "a calculated one from the Alexandria database"}, "values": {"sites": {"La": {"Vzz_1e21_V_per_m2": -1.88, "asymmetry": 0.0, "isotope": "139La", "quadrupole_coupling_size_MHz": 9.36, "highest_NQR_line_MHz": 2.01}, "Cu": {"Vzz_1e21_V_per_m2": 0.97, "asymmetry": 0.85, "Vzz_axis": "towards a neighbouring Se", "isotope": "63Cu", "quadrupole_coupling_size_MHz": 5.16, "highest_NQR_line_MHz": 2.87}, "Se": {"Vzz_1e21_V_per_m2": 2.47, "asymmetry": 0.7}}}, "ground_state": {"method": "r²SCAN", "program": "dft", "energy_above_hull_meV_per_atom": 38, "magnetic_order": "none"}, "notes_on_the_results": {"notes": ["By Löwdin's projections, Cu's d orbitals hold 9.82 electrons, and dxy + dx²−y² − (dxz + dyz)/2 − dz² is +0.02, with z along the axis of Vzz. These counts move charge from anions to cations, so they compare only between sites with like neighbours, and to about 0.03 electron. A positive imbalance makes Vzz more positive, but uneven p orbitals, which aren't counted, often outweigh it.", "Where the asymmetry is near 1, Vzz's sign and axis say little."]}, "run_times": {"this_property": ["r²SCAN single point with electric field gradients (14 atoms, 162 k-points): 32 s on 4 vCPUs (AMD EPYC).", "r²SCAN single point (14 atoms, 162 k-points): 41 s on 4 vCPUs (AMD EPYC).", "Together these used 4.9 vCPU-minutes."]}}